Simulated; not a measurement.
{"formula": "Bi3TiO7", "space_group": "C222_1", "property": "surface energy and work function", "of": {"face": "(1 1 1)", "terminations": ["O, with Ti at 0.35 Å beneath it as cut", "O, with O at 0.21 Å and Bi2O at 0.74 Å beneath it as cut"]}, "method": {"name": "r²SCAN on a slab", "program": "dft", "known_error": "In our r²SCAN tests on four faces of Fe and Ni, work functions were 0.25 to 1.0 eV too low, and Fe's mean surface energy matched measurement; other magnets' are untested."}, "notes": ["The slab was started in the crystal's magnetic order, and no other was tried at the face.", "The surface stress is rough: in our test on one face of a metal, it went from 0.8 to 1.9 N/m with the mesh and the thickness.", "The cut parts a slightly buckled plane of atoms, and a face that ends in the whole plane can have very different values.", "The cut breaks 12.5 Bi–O (2.22 to 2.56 Å) and 3.1 Ti–O (1.88 to 1.98 Å) bonds per nm², for the two new faces together.", "The slab's two sides differ, so its energy and stress are their means, and any pair of numbers is in the order of the terminations.", "The slab is bare and stoichiometric. A learned potential (PET-OMat) chose its cut and starting positions, from which r²SCAN relaxed it, with its middle held. A reconstruction may have been missed, and no other thickness was tried.", "The values leave out spin–orbit coupling.", "The remaining notes are on the crystal's structure and ground state.", "Without a U, r²SCAN can turn an insulating oxide or halide with moments into a metal.", "r²SCAN can give a metal moments that are too large, or that the real one lacks, and can choose the wrong order."], "caution": "Some of these results are doubtful; see the notes after them.", "structure": {"cell": {"a": 7.759, "b": 10.573, "c": 7.514}, "sites": [["Bi", "4a", 0.0512, 0, 0], ["Bi", "8c", 0.2344, 0.2649, 0.7602], ["Ti", "4a", 0.5126, 0, 0], ["O", "4b", 0, 0.1411, 0.25], ["O", "4b", 0, 0.5575, 0.25], ["O", "4b", 0, 0.8559, 0.25], ["O", "8c", 0.17, 0.3685, 0.0464], ["O", "8c", 0.2055, 0.3813, 0.4634]], "relaxed_in": "r²SCAN", "starting_structure": "a calculated one from the Alexandria database", "slab": {"atoms": 66, "thickness_A": 14.4, "surface_cell": {"a": 6.56, "b": 9.97, "gamma": 78.6}}}, "values": {"mean_surface_energy_J_per_m2": 0.55, "work_function_eV": [6.22, 6.0], "mean_tensile_surface_stress_averaged_over_directions_N_per_m": -0.3, "outer_atoms_move_out_from_slab_middle_A": [{"O": 0.74}, {"O": -0.37}]}, "ground_state": {"method": "r²SCAN", "program": "dft", "energy_above_hull_meV_per_atom": 68, "magnetic_order": "ferromagnetic", "kind_of_order_is_decided_in_this_method": false}, "notes_on_the_results": {"notes": ["Relaxing moves O atoms by up to 1.4 Å, so the values are of a face that has rearranged, and may no longer end as it was cut.", "Relaxed in a learned potential, the crystal itself gains a little by distorting, which may have lowered this surface energy by up to 0.04 J/m².", "Another cut of this face gives 0.52 J/m², as the mean of its two sides.", "The remaining notes are on the crystal's structure and ground state.", "The magnetic order is undecided, since the lowest states are too close to rank with confidence.", "The ground state's Fermi level lies about 0.4 eV below a gap of about 2.1 eV, with 2 holes between them for every 22 atoms."]}, "run_times": {"this_property": ["The learned potential PET-OMat, first guess at the structure, which DFT may not use (22 atoms): 8 s on 4 vCPUs (Intel Xeon).", "The learned potential PET-OMat, screening and relaxations of candidate slabs, 4 runs: from 97 s (at most 96 atoms, 1 face) to 7.6 min (at most 96 atoms, 13 faces) on 16 vCPUs (AMD EPYC), summing to 18 min.", "r²SCAN relaxation in a fixed cell, 6 runs (spin-polarised, cell with vacuum): from 6.1 min (66 atoms, 24 k-points, 9 steps) to 34 min (88 atoms, 15 k-points, 27 steps) on 16 vCPUs (AMD EPYC), summing to 70 min.", "r²SCAN single point, 14 runs: from 39 s (22 atoms, 9×9×9 k-mesh) to 15 min (88 atoms, 40 k-points, spin-polarised, cell with vacuum) on 16 vCPUs (AMD EPYC), summing to 75 min.", "Together these used 44 vCPU-hours.", "These runs were for 5 cuts of its faces together."]}}